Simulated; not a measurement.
{"formula": "Mn2Al3Si2", "space_group": "Cm", "property": "Bader charges", "method": {"name": "r²SCAN, with Bader's analysis of the density", "program": "our DFT code", "known_error": "In our tests on over 100 crystals, our DFT code's and VASP's mean charges of an element differed by 0.01 e in the median, and by about 0.3 e at most, in perchlorates, where our DFT code's match a calculation with all the electrons."}, "notes": ["Sites are numbered by element in the order of the structure's list, and are given only where an element's atoms differ by 0.05 e or more.", "A Bader charge is not an oxidation state: in a salt it's usually smaller, and in an alloy it also counts how the atoms share the space.", "Our own script averages the atoms' charges, and gives any maximum of the density on a bond between two like atoms of a non-metal or metalloid to those atoms.", "Electrons between the atoms, as in an electride, count as an atom's unless the density has a maximum there."], "caution": "The crystal's structure or ground state is in some doubt; see the notes after the results.", "values": {"mean_charges_e": {"Mn": -0.96, "Al": 0.95, "Si": -0.46}, "charges_of_unlike_sites_e": {"Mn1": -0.92, "Mn2": -1.0, "Al1": 1.28, "Al2": 0.84, "Al3": 0.73}, "mean_basin_volumes_Å3": {"Mn": 15.5, "Al": 11.2, "Si": 13.8}}, "structure": {"cell": {"a": 8.225, "b": 3.015, "c": 8.224, "beta": 115.28}, "sites": [["Mn", "2a", 0, 0, 0], ["Mn", "2a", 0.2867, 0, 0.3581], ["Al", "2a", 0.0542, 0, 0.501], ["Al", "2a", 0.2314, 0, 0.8737], ["Al", "2a", 0.4214, 0, 0.7005], ["Si", "2a", 0.5326, 0, 0.2431], ["Si", "2a", 0.7586, 0, 0.127]], "relaxed_in": "r²SCAN", "starting_structure": "a calculated one from the Alexandria database"}, "ground_state": {"method": "r²SCAN", "program": "our DFT code", "energy_above_hull_meV_per_atom": 130, "magnetic_order": "antiferromagnetic"}, "notes_on_the_results": {"notes": ["The remaining notes are on the crystal's structure and ground state.", "DFT often gives a metal weak moments that the real one lacks, so this one's may not be real."]}, "run_times": {"this_property": ["Our DFT code, r²SCAN single point with Bader charges (14 atoms, 462 k-points, spin-polarised): 3.1 min on 16 vCPUs (AMD EPYC)."]}}